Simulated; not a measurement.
{"subject": "A step of wet etching: the Ti–O bond of Ti(OSiH₃)₂(OH)–OSiH₃, attacked in water by water, with 3 further water molecules", "context": "The cluster is a free molecule that stands for one site of a silicate of Ti, with no lattice to hold it. A metal starts with at most four neighbours here, fewer than it has in many solids, and so may react far more easily than its film. Its levels include its uptake of water, which is taken to be fast, so they aren't like for like with a nonmetal's. It can take up only the case's own few waters, which it shares with any second metal, so it may still have too few. The etchant is met in rinses and every aqueous bath. Clusters and etchants are crossed systematically, so this needn't be a workable etch, and one step's rate isn't a film's etch rate.", "cluster_smiles": "[OH][Ti:1]([O][SiH3])([O][SiH3])[O:2][SiH3]", "etchant_smiles": "[OH2:3]", "numbered_atoms": "1 is the centre, 2 leaves it, and 3 or an atom like it attacks. Protons on N, O, S and halogens are free to move, so the names are of the starting forms.", "total_charge": 0, "method": {"search": "A learned potential (OrbMol-v2), with a correction for the solvent that we fitted to DFT, searched at random for the complexes, intermediates and saddles, with protons passing directly or by way of the other molecules. It kept only paths on which the named etchant breaks the named bond, though a water may bind the centre too, and which leave the cluster's other bonds whole. So an attack by another of the molecules, on another bond or on a capping group may be faster. It also left out structures with a further bridge to a metal, which can be much lower. Most of that search ran on a quicker network that we taught to copy the potential, which then refined the lowest. A second search tried more of the waters on each metal, and other ways of sharing them and their protons, at the minima and saddles of the likelier paths, and a third did so again at those that then seemed to decide the barrier. DFT converged those that seemed clearly lower, and ωB97M-V chose among them. B3LYP-D4 binds each of a metal's ligands about 10 kJ/mol more weakly than ωB97M-V. That, and its liking for H₃O⁺, were then allowed for in choosing those forms, the paths and the side wells. All structures are closed shells, so no path by way of radicals, or of the solid's own electrons and holes, was searched.", "structures_and_vibrations": "B3LYP-D4 in PySCF, in a C-PCM continuum of water with SMD's radii (but at least 2 Å for metals), then converged the lowest candidates, followed each saddle downhill to both its ends by relaxations in short steps, and gave the vibrations, by differences of its forces. Its basis is def2-SVP on H to F, and def2-TZVP on heavier atoms without the main groups' f functions, with diffuse functions on N, chalcogens and halogens. Every structure, vibration and energy here is from DFT or beyond. ", "energies": "Final energies are single points by PySCF, in the def2-TZVPD basis with density fitting, in SMD's continuum of water at 25 °C, with SMD18's radii for Br and I and at least 2 Å for each metal. Elements past Kr have def2's scalar-relativistic core potentials, and there is no other relativity, no spin–orbit coupling and no counterpoise correction. The second continuum is C-PCM, with 1.2 times the van der Waals radii (1.32 Å for H, and at least 2.4 Å for metals) and no surface tensions. The values in a vacuum are on the same structures. There most ions with two or more negative charges don't bind their last electrons, which only the basis holds in. CCSD(T) is a composite estimate of its basis limit in a vacuum, with ωB97M-V's solvation energy added: Hartree–Fock in quadruple zeta, MP2's correlation extrapolated from triple and quadruple zeta (both by PySCF), and Psi4's DLPNO-CCSD(T) less its local MP2 in triple zeta, with its normal cut-offs, but for a tight one on pairs and looser ones on triples. The bases are jun-cc-pV(n+d)Z for H, B to F and Al to Cl, cc-pwCVnZ for the d block, and aug-cc-pwCVnZ less its highest diffuse shell for the heavier p block, with core potentials from Cu on. The d block's outer cores and the heavier p block's d shells are correlated, and other cores are frozen. On 14 small reactions of ours, the local approximation was 0.014 eV (0.6% of their mean size) from canonical CCSD(T) on average, and at most 0.04 eV (3%), and bound every complex a little too weakly.", "charges_and_bond_orders": "Charges, Wiberg's bond orders (both in intrinsic atomic orbitals) and frontier levels are ωB97M-V's in SMD. Atoms are numbered by their lines in that point's own structure, and angles are in degrees.", "free_energies": "A free energy adds to each method's energy the zero-point and thermal terms of a rigid rotor and harmonic oscillator, with Grimme's free-rotor entropy for soft modes, at 1 mol/L. Each state is the lowest arrangement that was found for it, with no symmetry number or entropy of conformers, so values are for one bond. Changes of conformer and of hydrogen bonds, the moves of protons away from an intermediate's centre or within the reactants' and products' complexes, and a metal's uptake of water are all taken to be fast.", "barriers_and_rates": "The barrier is the largest rise in free energy along the path, from the separate reactants, their complex, or any intermediate that is reached before that rise's top. B3LYP-D4, with estimated thermal terms, judges which minima off the path are so reached. But where such a minimum seemed deep enough to raise the barrier, and its way in lay within about 30 kJ/mol of that top, ωB97M-V at 25 °C settles it for all methods. Every method's barrier is along the path that is lowest by ωB97M-V, which needn't be its own lowest. Rates are Eyring's, with no tunnelling or recrossing. The continuum is that of pure water at 25 °C at every temperature, which is a rough stand-in for a hot or concentrated bath, and its own entropy is counted in the energy. Bringing molecules together costs a gas's entropy here, so a barrier from the separate reactants probably grows too fast with temperature, by roughly 15 kJ/mol in 100 K, and these rates give no reliable activation energy."}, "known_errors": "These calculations missed their check against measurements, in every method. On 31 measured rates of molecules in water, ωB97M-V's barriers are 13 kJ/mol (17%) off on average, which is over a hundredfold in rate. It orders 49 of 53 clearly different pairs of molecules' rates rightly, but its differences are about as far off as the measured ones are large. Against 19 etch rates of Si, Ge and their compounds, each taken as one site's barrier, it's 27 kJ/mol (30%) off, and orders only 16 of 21 clear pairs rightly, so it doesn't predict selectivities. Its 22 activation energies are 30 kJ/mol (51%) too low on average. No molecule tested an oxidation, fluoride's attack on Si, or any bond of Si or Ge but Si–O, and nothing tested HfO₂, ZrO₂, a low-k film or any III–V compound but AlN. For metals, ωB97M-V's barriers are 15 kJ/mol (29%) too low on average for eight exchanges on dissolved Al and Ga. Against nine etch rates of metals' oxides they are 44 (54%) too low, and order only 8 of 14 clear pairs rightly. In our own tests, three new searches in place of the one, with an earlier and less thorough way of following them up, moved 102 barriers by 4 kJ/mol (6%) on average, 13 of them by over 10, and by at most 26. Converging and vibrating the structures again in a triple-zeta basis on every atom moved 21 smaller cases' barriers by 1.2 kJ/mol (1.4%) on average, and by at most 4. The forces leave out the grid's response. Adding it, on a finer grid, moved 34 structures' free energies by 0.3 kJ/mol on average (0.4% of a typical barrier), and by at most 3.", "separate_reactants": {"about": "The zero of every level is the cluster alone at 1 mol/L, and the etchant together with its waters at 13.8 mol/L, which is pure water's 55.3 shared among such clusters, each in the continuum. Its metal has taken up no more water there, so the other levels include any that it then binds.", "cluster": {"centre": "Ti2", "centre's_charge": 1.52, "centre's_neighbours": [{"atoms": "Ti2–O7", "group": "O(Si), which leaves", "length_ang": 1.807, "bond_order": 0.95, "charge": -0.88, "hydrogen_bonds_accepted": 0}, {"atoms": "Ti2–O1", "group": "OH", "length_ang": 1.821, "bond_order": 0.98, "charge": -0.79, "hydrogen_bonds_accepted": 0, "angle_from_the_leaving_atom": 108}, {"atoms": "Ti2–O3", "group": "O(Si)", "length_ang": 1.801, "bond_order": 0.95, "charge": -0.88, "hydrogen_bonds_accepted": 0, "angle_from_the_leaving_atom": 110}, {"atoms": "Ti2–O5", "group": "O(Si)", "length_ang": 1.805, "bond_order": 0.94, "charge": -0.88, "hydrogen_bonds_accepted": 0, "angle_from_the_leaving_atom": 110}], "highest_filled_eV": -10.796, "lowest_empty_eV": 0.553, "imaginary_modes_counted_as_real_per_cm": ["7i"]}, "etchant_with_its_waters": {"molecules": "4 H₂O", "highest_filled_eV": -11.552}}, "mechanism": "hydrolysis, in which the metal's uptake of water isn't counted as a step of its own", "lowest_path_found": [{"point": "the reactants' complex", "molecules": "Si₃TiH₁₂O₅ + 3 H₂O", "free_energy_at_25_C_kJ_per_mol": {"ωB97M-V": 19.7, "PBE0-D3(BJ)": 22.5, "r²SCAN-D4": 14.4, "LC-ωPBE-D3(BJ)": 23.0, "ωB97M-V in C-PCM": 20.6}, "energy_without_thermal_terms_by_ωB97M-V_kJ_per_mol": -47.3, "centre": "Ti2", "centre's_charge": 1.48, "centre's_neighbours": [{"atoms": "Ti2–O7", "group": "O(Si), which leaves", "length_ang": 1.843, "bond_order": 0.86, "charge": -0.91, "hydrogen_bonds_accepted": 0}, {"atoms": "Ti2–O1", "group": "OH", "length_ang": 1.804, "bond_order": 1.05, "charge": -0.78, "hydrogen_bonds_accepted": 0, "angle_from_the_leaving_atom": 117}, {"atoms": "Ti2–O3", "group": "O(Si)", "length_ang": 1.833, "bond_order": 0.92, "charge": -0.87, "hydrogen_bonds_accepted": 0, "angle_from_the_leaving_atom": 96}, {"atoms": "Ti2–O5", "group": "O(Si)", "length_ang": 1.878, "bond_order": 0.75, "charge": -0.92, "hydrogen_bonds_accepted": 1, "angle_from_the_leaving_atom": 121}, {"atoms": "Ti2–O10", "group": "OH₂", "length_ang": 2.273, "bond_order": 0.24, "charge": -0.74, "hydrogen_bonds_accepted": 0, "angle_from_the_leaving_atom": 81}]}, {"point": "saddle 1", "what": "Between the two ends of its descents, Ti2–O7 breaks.", "unstable_mode_per_cm": "56i", "that_mode_mostly_changes": ["Ti2–O7"], "free_energy_at_25_C_kJ_per_mol": {"ωB97M-V": 50.2, "PBE0-D3(BJ)": 51.2, "r²SCAN-D4": 45.5, "LC-ωPBE-D3(BJ)": 52.1, "ωB97M-V in C-PCM": 48.8}, "energy_without_thermal_terms_by_ωB97M-V_kJ_per_mol": -16.8, "centre": "Ti2", "centre's_charge": 1.49, "centre's_neighbours": [{"atoms": "Ti2–O7", "group": "OH(Si), which leaves", "length_ang": 2.834, "bond_order": 0.07, "charge": -0.88, "hydrogen_bonds_accepted": 1}, {"atoms": "Ti2–O1", "group": "OH", "length_ang": 1.808, "bond_order": 1.02, "charge": -0.79, "hydrogen_bonds_accepted": 0, "angle_from_the_leaving_atom": 80}, {"atoms": "Ti2–O3", "group": "O(Si)", "length_ang": 1.833, "bond_order": 0.83, "charge": -0.91, "hydrogen_bonds_accepted": 0, "angle_from_the_leaving_atom": 74}, {"atoms": "Ti2–O5", "group": "O(Si)", "length_ang": 1.815, "bond_order": 0.95, "charge": -0.87, "hydrogen_bonds_accepted": 0, "angle_from_the_leaving_atom": 176}, {"atoms": "Ti2–O9", "group": "OH", "length_ang": 1.819, "bond_order": 0.98, "charge": -0.8, "hydrogen_bonds_accepted": 0, "angle_from_the_leaving_atom": 76}]}, {"point": "the products' complex", "molecules": "Si₂TiH₁₂O₆ + SiH₄O + H₂O", "free_energy_at_25_C_kJ_per_mol": {"ωB97M-V": 29.4, "PBE0-D3(BJ)": 40.5, "r²SCAN-D4": 24.3, "LC-ωPBE-D3(BJ)": 34.6, "ωB97M-V in C-PCM": 35.7}, "energy_without_thermal_terms_by_ωB97M-V_kJ_per_mol": -39.0, "centre": "Ti2", "centre's_charge": 1.46, "centre's_neighbours": [{"atoms": "Ti2–O7", "group": "OH(Si), which leaves", "length_ang": 3.833, "bond_order": 0, "charge": -0.91, "hydrogen_bonds_accepted": 1}, {"atoms": "Ti2–O1", "group": "OH₂", "length_ang": 2.26, "bond_order": 0.24, "charge": -0.71, "hydrogen_bonds_accepted": 0}, {"atoms": "Ti2–O3", "group": "O(Si)", "length_ang": 1.857, "bond_order": 0.86, "charge": -0.9, "hydrogen_bonds_accepted": 0}, {"atoms": "Ti2–O5", "group": "O(Si)", "length_ang": 1.833, "bond_order": 0.9, "charge": -0.88, "hydrogen_bonds_accepted": 0}, {"atoms": "Ti2–O9", "group": "OH", "length_ang": 1.923, "bond_order": 0.7, "charge": -0.81, "hydrogen_bonds_accepted": 1}, {"atoms": "Ti2–O10", "group": "OH₂", "length_ang": 2.221, "bond_order": 0.27, "charge": -0.73, "hydrogen_bonds_accepted": 0}, {"atoms": "Ti2–O12", "group": "OH", "length_ang": 1.863, "bond_order": 0.91, "charge": -0.8, "hydrogen_bonds_accepted": 0}], "imaginary_modes_counted_as_real_per_cm": ["40i"]}], "barrier": {"at_25_C_kJ_per_mol": {"ωB97M-V": 50.2, "PBE0-D3(BJ)": 51.2, "r²SCAN-D4": 45.5, "LC-ωPBE-D3(BJ)": 52.1, "ωB97M-V in C-PCM": 48.8}, "range_over_the_methods_kJ_per_mol": 6.6, "that_range_as_percent_of_ωB97M-V's_barrier": 13, "by_ωB97M-V_it_runs": "from the separate reactants to saddle 1", "its_parts_by_ωB97M-V_kJ_per_mol": {"energy_in_a_vacuum": -13.6, "the_continuum": -3.2, "zero_point_energy": 10.5, "thermal_enthalpy": -4.9, "minus_T_times_entropy": 61.4}, "the_same_rise_by_the_structures'_B3LYP-D4_kJ_per_mol": 52.1}, "rates": [{"celsius": 25, "barrier_by_ωB97M-V_kJ_per_mol": 50.2, "log10_of_the_rate_per_second_in_pure_water": {"ωB97M-V": 4.0, "PBE0-D3(BJ)": 3.8, "r²SCAN-D4": 4.8, "LC-ωPBE-D3(BJ)": 3.7, "ωB97M-V in C-PCM": 4.2}}, {"celsius": 80, "barrier_by_ωB97M-V_kJ_per_mol": 61.4, "log10_of_the_rate_per_second_in_pure_water": {"ωB97M-V": 3.8, "PBE0-D3(BJ)": 3.6, "r²SCAN-D4": 4.5, "LC-ωPBE-D3(BJ)": 3.5, "ωB97M-V in C-PCM": 4.0}}, {"celsius": 160, "barrier_by_ωB97M-V_kJ_per_mol": 77.6, "log10_of_the_rate_per_second_in_pure_water": {"ωB97M-V": 3.6, "PBE0-D3(BJ)": 3.5, "r²SCAN-D4": 4.2, "LC-ωPBE-D3(BJ)": 3.4, "ωB97M-V in C-PCM": 3.8}}], "net_reaction": {"about": "That bond's reaction with the neutral reagent, between separate molecules in the continuum with no explicit water, each at 1 mol/L but for water, which is pure. Against eight measured equilibria, ωB97M-V's net reactions are 28 kJ/mol (109%) too favourable for the four in which HF replaces a borate's OH, and 6 (47%) off on average for the rest.", "smiles": "O + [OH][Ti]([O][SiH3])([O][SiH3])[O][SiH3] >> O[SiH3] + [OH][Ti]([OH])([O][SiH3])[O][SiH3]", "free_energy_at_25_C_kJ_per_mol": {"ωB97M-V": 12.1, "PBE0-D3(BJ)": 14.3, "r²SCAN-D4": 12.2, "LC-ωPBE-D3(BJ)": 14.4, "CCSD(T)": 17.6, "ωB97M-V in C-PCM": 12.3}, "energy_without_thermal_terms_by_ωB97M-V_kJ_per_mol": 27.4}, "starts_in_the_search": 11653, "series": ["M(OSiH₃)₂(OH)–OSiH₃, in which what changes is the element M", "Ti(OSiH₃)₂(OH)–OSiH₃ with each etchant"], "structures_ang": {"the separate cluster": ["O 1.269 -1.423 2.219", "Ti 0.492 -0.618 0.782", "O -1.179 -0.075 1.178", "Si -2.641 0.679 1.158", "O 1.432 0.839 0.281", "Si 1.769 2.335 -0.317", "O 0.451 -1.814 -0.571", "Si 0.223 -2.368 -2.105", "H 1.344 -1.009 3.094", "H -2.449 2.135 0.949", "H -3.471 0.128 0.058", "H -3.324 0.451 2.455", "H 2.360 2.204 -1.671", "H 2.735 3.013 0.581", "H 0.523 3.136 -0.398", "H -1.205 -2.221 -2.484", "H 1.065 -1.593 -3.049", "H 0.605 -3.800 -2.161"], "the reactants' complex": ["O -0.394 1.414 -1.175", "Ti 0.302 -0.112 -0.508", "O 2.079 0.273 -0.743", "Si 3.707 0.093 -0.715", "O 0.378 -0.263 1.362", "Si 1.202 -1.027 2.566", "O 0.273 -1.602 -1.594", "Si 1.033 -2.577 -2.672", "O -3.279 1.101 1.147", "O -1.835 -0.795 -0.142", "O -3.000 2.105 -1.381", "O -1.054 1.920 2.424", "H -1.355 1.656 -1.275", "H 4.287 0.925 0.370", "H 4.076 -1.326 -0.480", "H 4.282 0.532 -2.013", "H 0.983 -0.298 3.840", "H 2.657 -1.052 2.261", "H 0.722 -2.424 2.717", "H 2.408 -2.082 -2.942", "H 0.274 -2.607 -3.948", "H 1.116 -3.958 -2.130", "H -4.022 0.911 1.739", "H -0.493 1.210 2.039", "H -2.419 -0.162 0.351", "H -2.304 -0.998 -0.966", "H -3.109 3.066 -1.430", "H -3.269 1.857 -0.466", "H -2.549 1.477 1.707", "H -0.699 2.744 2.057"], "saddle 1": ["O -0.436 -1.126 -1.455", "Ti 0.284 0.485 -1.060", "O -0.881 1.664 -0.276", "Si -2.044 2.816 -0.341", "O 0.557 1.233 -2.691", "Si 0.483 2.398 -3.845", "O -0.180 -0.514 1.552", "Si -0.853 0.570 2.617", "O 1.942 0.454 -0.313", "O -0.954 -2.916 0.552", "O 2.304 -1.457 1.642", "O 1.594 -3.943 0.856", "H -0.689 -1.839 -0.820", "H -1.894 3.620 -1.582", "H -3.390 2.188 -0.335", "H -1.925 3.712 0.836", "H 1.480 2.095 -4.903", "H -0.872 2.431 -4.449", "H 0.785 3.727 -3.257", "H -0.822 -0.003 3.987", "H -2.257 0.777 2.206", "H -0.116 1.855 2.630", "H 0.647 -3.713 0.706", "H 2.214 -0.205 0.367", "H -1.822 -3.300 0.749", "H -0.869 -2.108 1.109", "H 2.873 -1.460 2.426", "H 2.165 -2.406 1.377", "H 1.936 -4.189 -0.018", "H 0.743 -0.847 1.732"], "the products' complex": ["O -0.998 -2.007 2.488", "Ti -0.470 -0.137 1.334", "O 1.078 0.025 2.348", "Si 2.658 -0.381 2.196", "O -0.189 1.316 0.253", "Si -0.669 2.622 -0.604", "O 0.815 -0.615 -2.245", "Si 2.117 0.336 -2.597", "O 0.260 -1.455 0.139", "O -2.307 -0.629 0.186", "O -1.911 -0.499 -2.468", "O -1.687 0.596 2.539", "H -1.822 -2.006 3.000", "H 2.844 -1.849 2.338", "H 3.443 0.300 3.258", "H 3.188 0.037 0.871", "H -2.063 2.994 -0.244", "H -0.615 2.343 -2.061", "H 0.224 3.771 -0.309", "H 1.970 0.755 -4.011", "H 3.388 -0.418 -2.436", "H 2.181 1.538 -1.729", "H -2.546 0.222 2.781", "H 0.666 -0.929 -1.293", "H -2.196 -0.580 -0.806", "H -3.062 -0.061 0.401", "H -2.229 0.340 -2.835", "H -0.927 -0.452 -2.528", "H -0.951 -2.877 2.061", "H -0.188 -2.297 -0.027"]}, "run_times": ["search by a learned potential (OrbMol-v2) plus a model of solvation (30 atoms): 839 s on 32 vCPUs (Intel Xeon).", "convergence of saddles, with the descents to their ends, by B3LYP-D4 in C-PCM water, in PySCF (30 atoms): 1,175 s on 16 vCPUs (Intel Xeon).", "relaxation of the lowest candidates by B3LYP-D4 in C-PCM water, in PySCF, 3 runs (30 atoms): 452 to 957 s each on 16 vCPUs (AMD EPYC).", "search by a learned potential (OrbMol-v2) plus a model of solvation, 6 runs (12 to 30 atoms): 99 to 872 s each on 16 vCPUs (AMD EPYC, Intel Xeon).", "vibrations by B3LYP-D4 in C-PCM water, in PySCF, 4 runs (30 atoms): 970 to 1,144 s each on 32 vCPUs (AMD EPYC, Intel Xeon).", "def2-TZVPD single points in PySCF, in four functionals in SMD water, and in ωB97M-V also in C-PCM and a vacuum, 4 runs (30 atoms): 760 to 970 s each on 8 vCPUs (AMD EPYC, Intel Xeon).", "relaxation of the lowest candidates by B3LYP-D4 in C-PCM water, in PySCF, 2 runs (15 to 18 atoms): 193 to 323 s each on 8 vCPUs (AMD EPYC).", "vibrations by B3LYP-D4 in C-PCM water, in PySCF, 2 runs (15 to 18 atoms): 198 to 321 s each on 16 vCPUs (AMD EPYC, Intel Xeon).", "relaxation of the lowest candidates by B3LYP-D4 in C-PCM water, in PySCF, 3 runs (3 to 12 atoms): 17 to 133 s each on 4 vCPUs (AMD EPYC).", "vibrations by B3LYP-D4 in C-PCM water, in PySCF, 3 runs (3 to 12 atoms): 7 to 235 s each on 4 vCPUs (AMD EPYC, Intel Xeon).", "search by a learned potential (OrbMol-v2) plus a model of solvation, 2 runs (3 to 6 atoms): 10 to 18 s each on 4 vCPUs (AMD EPYC).", "def2-TZVPD single points in PySCF, in four functionals in SMD water, and in ωB97M-V also in C-PCM and a vacuum, 5 runs (3 to 18 atoms): 18 to 432 s each on 4 vCPUs (AMD EPYC)."]}